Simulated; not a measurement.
{"material": "monolayer SnSe₂ on Al(100)", "family": "contacts to monolayer semiconductors", "design": {"channel": "SnSe2", "contact": "Al", "face": "(100)"}, "system": "monolayer SnSe₂ on Al(100)", "channel": "SnSe₂", "contact": "Al", "contact_structure": "fcc", "contact_face": "(100)", "method": "One unstrained sheet on a slab of the contact, relaxed in r²SCAN+rVV10 by our DFT code, with 0.1 eV of Gaussian smearing, from a structure that the learned potential PET-MAD had chosen and relaxed. The free sheet's HSE06 band edges, with spin–orbit shifts from r²SCAN in VASP, are placed by the electrostatic potential at the sheet's innermost atoms. The values are the cells' weighted mean.", "check_against_measurements": {"summary": "Against published spectra of 18 monolayers on clean conductors (such as those of Bruix et al.), hole barriers were 0.20 eV off (root mean square, and 0.64 at worst), and the change from one channel to another 0.13 eV off, while three monolayer transistors' electron barriers (Xing et al. and Liu et al.) were 0.16 to 0.63 eV under the calculated ones. The change from one contact to another is much less sure: in those spectra it was 0.23 eV off, no better than predicting no change (0.20), and in devices, mostly of thicker flakes that were calculated as one sheet, it was 0.34 eV off against 0.42, a gain that rests on one laboratory's series, with only 5 of 14 large calculated changes measured at half their size or more. One more measured contact gave no result, as its relaxation didn't settle. A later comparison, with one spectrum each of MoSSe, WSSe, PtTe₂, phosphorene, arsenene and PbI₂ (such as that of Sakano et al.), was worse: their hole barriers were 0.38 eV off (0.73 for phosphorene), and a change of channel 0.41 eV, against 0.73 for predicting none. Beyond those, only the dichalcogenides of Mo and W, PtSe₂, InSe and GaSe were compared. The other properties, the metallic compounds and most of the other contacts weren't.", "properties": {"electron barrier": {"bar": "missed, with an error of 0.23 eV in a change of contact in spectra, against 0.20 for predicting no change, though it met the bar in devices and, over all the spectra, for a change of channel", "least_change_taken_as_resolved": "0.45 eV"}, "hole barrier": {"bar": "missed, with an error of 0.23 eV in a change of contact in spectra, against 0.20 for predicting no change, though it met the bar in devices and, over all the spectra, for a change of channel", "least_change_taken_as_resolved": "0.45 eV"}}, "failed": {"a barrier's change between two contacts, against spectra": "an error in a change of 0.23 eV, against a bar of 0.40 and 0.20 for predicting no change, though it beat that against devices"}}, "limits": "This is an ideal, clean and static contact to an undoped sheet, unlike a metal that is evaporated straight onto one. The free sheet's edges are moved rigidly, which leaves out the contact's screening of the gap and the mixing of their states. Barriers read from transistors can be far lower. Only pure Fe, Co and Ni have spin, and no charge density wave is looked for, though a contact's free top layer can relax into one. The sheet can shift one thin slab's work function by up to about 0.3 eV.", "caution": "Some of these results are doubtful; see the notes after them.", "definitions": "The electron barrier is the sheet's conduction edge less the Fermi level, and the hole barrier the Fermi level less its valence edge. The spacing is between the two facing planes of atoms. The work of separation parts the two without letting either relax.", "free_sheet": {"structure": "1T", "lattice_A": [3.816, 3.816], "ionisation_energy_eV": 6.482, "electron_affinity_eV": 5.047}, "values": {"electron_barrier_eV": 0.07, "hole_barrier_eV": 1.365, "work_function_of_slab_underside_eV": 4.365, "vacuum_level_change_on_adding_sheet_eV": 0.72, "rigid_work_of_separation_J_per_m2": 5.14, "spacing_between_outer_planes_A": 1.663}, "cells": [{"contact_thickness": "5 planes", "contact_strains": [0.0116, -0.0101], "area_A2": 151.35, "weight": 0.5, "values": {"electron_barrier_eV": 0.041, "hole_barrier_eV": 1.394, "work_function_of_slab_underside_eV": 4.363, "vacuum_level_change_on_adding_sheet_eV": 0.692, "rigid_work_of_separation_J_per_m2": 5.139, "spacing_between_outer_planes_A": 1.652}, "largest_force_eV_per_A": 0.064, "structure_from_learned_potential": {"cell_A": [[-1.908, 9.915, 0.0], [-15.265, 0.0, 0.0], [0.0, 0.0, 28.823]], "symbols": ["Sn", "Se", "Se", "Sn", "Se", "Se", "Sn", "Se", "Se", "Sn", "Se", "Se", "Sn", "Se", "Se", "Sn", "Se", "Se", "Sn", "Se", "Se", "Sn", "Se", "Se", "Sn", "Se", "Se", "Sn", "Se", "Se", "Sn", "Se", "Se", "Sn", "Se", "Se", "Al", "Al", "Al", "Al", "Al", "Al", "Al", "Al", "Al", "Al", "Al", "Al", "Al", "Al", "Al", "Al", "Al", "Al", "Al", "Al", "Al", "Al", "Al", "Al", "Al", "Al", "Al", "Al", "Al", "Al", "Al", "Al", "Al", "Al", "Al", "Al", "Al", "Al", "Al", "Al", "Al", "Al", "Al", "Al", "Al", "Al", "Al", "Al", "Al", "Al", "Al", "Al", "Al", "Al", "Al", "Al", "Al", "Al", "Al", "Al", "Al", "Al", "Al", "Al", "Al", "Al", "Al", "Al", "Al", "Al", "Al", "Al", "Al", "Al", "Al", "Al", "Al", "Al", "Al", "Al", "Al", "Al", "Al", "Al", "Al", "Al", "Al", "Al", "Al", "Al", "Al", "Al", "Al", "Al", "Al"], "positions_A": [[-18.496, 3.501, 20.044], [-18.508, 5.704, 21.608], [-16.492, 4.797, 16.91], [-20.494, 6.767, 20.125], [-20.433, 8.988, 21.667], [-18.476, 7.882, 17.192], [-22.391, 10.04, 20.146], [-22.306, 12.303, 21.602], [-20.628, 11.301, 17.078], [-14.655, 3.434, 20.089], [-14.66, 5.646, 21.618], [-12.558, 4.208, 16.81], [-16.575, 6.805, 20.107], [-16.639, 8.944, 21.81], [-14.547, 7.79, 16.971], [-18.499, 10.086, 20.163], [-18.514, 12.332, 21.647], [-16.657, 11.125, 17.014], [-10.858, 3.502, 20.166], [-10.866, 5.637, 21.817], [-8.848, 4.705, 16.659], [-12.678, 6.723, 20.132], [-12.717, 8.915, 21.768], [-10.794, 7.946, 16.68], [-14.682, 10.051, 20.538], [-14.671, 12.318, 21.776], [-12.602, 11.089, 17.118], [-7.063, 3.521, 20.11], [-7.047, 5.64, 21.784], [-5.33, 4.46, 16.796], [-8.962, 6.758, 20.271], [-8.957, 8.968, 21.823], [-7.153, 7.856, 16.758], [-10.802, 10.007, 20.161], [-10.85, 12.254, 21.646], [-9.054, 11.185, 16.694], [-8.93, 0.201, 15.237], [-11.497, 1.483, 14.863], [-13.956, 2.718, 15.207], [0.019, -0.013, 14.939], [-2.568, 1.116, 14.826], [-5.209, 2.228, 15.293], [-7.911, 3.07, 14.963], [-10.65, 4.129, 15.086], [-13.142, 5.348, 14.837], [-15.729, 6.39, 15.187], [-1.427, 3.627, 14.896], [-4.002, 4.761, 14.875], [-6.764, 5.81, 15.186], [-9.493, 6.742, 14.976], [-12.795, 8.045, 15.288], [-14.65, 10.032, 17.791], [-3.063, 7.354, 14.878], [-5.111, 8.987, 16.414], [-8.105, 9.372, 14.956], [-10.093, 8.61, 13.053], [-12.704, 9.654, 13.053], [-13.407, 0.783, 13.053], [-16.42, 8.088, 13.053], [-3.766, 9.132, 13.053], [-4.469, 0.261, 13.053], [-7.08, 1.305, 13.053], [-9.691, 2.348, 13.053], [-12.302, 3.392, 13.053], [-14.913, 4.436, 13.053], [-0.753, 1.826, 13.053], [-3.364, 2.87, 13.053], [-5.975, 3.914, 13.053], [-8.586, 4.957, 13.053], [-11.198, 6.001, 13.053], [-13.809, 7.045, 13.053], [-2.26, 5.479, 13.053], [-4.871, 6.523, 13.053], [-7.482, 7.566, 13.053], [-9.34, 6.784, 11.043], [-11.951, 7.827, 11.043], [-14.562, 8.871, 11.043], [-15.666, 6.262, 11.043], [-3.013, 7.306, 11.043], [-5.624, 8.349, 11.043], [-8.235, 9.393, 11.043], [-8.938, 0.522, 11.043], [-11.549, 1.566, 11.043], [-14.16, 2.609, 11.043], [0.0, 0.0, 11.043], [-2.611, 1.044, 11.043], [-5.222, 2.087, 11.043], [-7.833, 3.131, 11.043], [-10.444, 4.175, 11.043], [-13.055, 5.218, 11.043], [-1.506, 3.653, 11.043], [-4.118, 4.696, 11.043], [-6.728, 5.74, 11.043], [-8.586, 4.957, 9.025], [-11.198, 6.001, 9.025], [-13.809, 7.045, 9.025], [-14.913, 4.436, 9.025], [-2.26, 5.479, 9.025], [-4.871, 6.523, 9.025], [-7.482, 7.566, 9.025], [-10.093, 8.61, 9.025], [-12.704, 9.654, 9.025], [-13.407, 0.783, 9.025], [-16.42, 8.088, 9.025], [-3.766, 9.132, 9.025], [-4.469, 0.261, 9.025], [-7.08, 1.305, 9.025], [-9.691, 2.348, 9.025], [-12.302, 3.392, 9.025], [-0.753, 1.826, 9.025], [-3.364, 2.87, 9.025], [-5.975, 3.914, 9.025], [-7.833, 3.131, 7.0], [-10.444, 4.175, 7.0], [-13.055, 5.218, 7.0], [-14.16, 2.609, 7.0], [-1.506, 3.653, 7.0], [-4.118, 4.696, 7.0], [-6.728, 5.74, 7.0], [-9.34, 6.784, 7.0], [-11.951, 7.827, 7.0], [-14.562, 8.871, 7.0], [-15.666, 6.262, 7.0], [-3.013, 7.306, 7.0], [-5.624, 8.349, 7.0], [-8.235, 9.393, 7.0], [-8.938, 0.522, 7.0], [-11.549, 1.566, 7.0], [0.0, 0.0, 7.0], [-2.611, 1.044, 7.0], [-5.222, 2.087, 7.0]]}, "structure_after_dft": {"cell_A": [[-1.908, 9.915, 0.0], [-15.265, 0.0, 0.0], [0.0, 0.0, 28.823]], "symbols": ["Sn", "Se", "Se", "Sn", "Se", "Se", "Sn", "Se", "Se", "Sn", "Se", "Se", "Sn", "Se", "Se", "Sn", "Se", "Se", "Sn", "Se", "Se", "Sn", "Se", "Se", "Sn", "Se", "Se", "Sn", "Se", "Se", "Sn", "Se", "Se", "Sn", "Se", "Se", "Al", "Al", "Al", "Al", "Al", "Al", "Al", "Al", "Al", "Al", "Al", "Al", "Al", "Al", "Al", "Al", "Al", "Al", "Al", "Al", "Al", "Al", "Al", "Al", "Al", "Al", "Al", "Al", "Al", "Al", "Al", "Al", "Al", "Al", "Al", "Al", "Al", "Al", "Al", "Al", "Al", "Al", "Al", "Al", "Al", "Al", "Al", "Al", "Al", "Al", "Al", "Al", "Al", "Al", "Al", "Al", "Al", "Al", "Al", "Al", "Al", "Al", "Al", "Al", "Al", "Al", "Al", "Al", "Al", "Al", "Al", "Al", "Al", "Al", "Al", "Al", "Al", "Al", "Al", "Al", "Al", "Al", "Al", "Al", "Al", "Al", "Al", "Al", "Al", "Al", "Al", "Al", "Al", "Al", "Al"], "positions_A": [[-18.814, 3.44, 19.843], [-18.82, 5.649, 21.427], [-17.14, 4.984, 16.764], [-20.807, 6.714, 19.925], [-20.717, 8.932, 21.491], [-19.144, 8.101, 16.921], [-22.719, 9.985, 20.018], [-22.571, 12.248, 21.487], [-20.987, 11.133, 16.905], [-14.988, 3.453, 19.933], [-15.008, 5.647, 21.496], [-12.738, 4.129, 16.821], [-16.911, 6.802, 19.939], [-16.979, 8.922, 21.679], [-14.73, 7.668, 17.042], [-18.815, 10.058, 19.959], [-18.824, 12.294, 21.477], [-16.831, 11.078, 17.015], [-11.072, 3.487, 20.171], [-11.159, 5.604, 21.85], [-9.077, 4.563, 16.764], [-12.931, 6.694, 20.118], [-13.032, 8.883, 21.778], [-11.011, 7.87, 16.693], [-14.966, 10.004, 20.474], [-15.015, 12.314, 21.644], [-12.802, 10.997, 17.196], [-7.406, 3.435, 20.072], [-7.311, 5.61, 21.671], [-5.581, 4.42, 16.776], [-9.288, 6.737, 20.24], [-9.212, 8.932, 21.817], [-7.503, 7.748, 16.699], [-11.081, 10.02, 20.22], [-11.138, 12.233, 21.755], [-9.284, 11.127, 16.705], [-9.064, 0.1, 15.28], [-11.532, 1.46, 14.906], [-14.048, 2.669, 15.157], [-0.008, -0.034, 14.933], [-2.578, 1.102, 14.91], [-5.277, 2.238, 15.242], [-7.95, 3.1, 15.06], [-10.729, 4.098, 15.111], [-13.156, 5.321, 14.85], [-15.726, 6.331, 15.095], [-1.394, 3.595, 14.905], [-3.925, 4.753, 15.065], [-6.738, 5.764, 15.05], [-9.416, 6.728, 15.187], [-13.016, 8.052, 15.348], [-14.858, 9.94, 17.741], [-2.984, 7.318, 14.911], [-5.579, 8.433, 15.179], [-8.222, 9.449, 14.995], [-10.093, 8.61, 13.09], [-12.704, 9.654, 13.09], [-13.407, 0.783, 13.09], [-16.42, 8.088, 13.09], [-3.766, 9.132, 13.09], [-4.469, 0.261, 13.09], [-7.08, 1.305, 13.09], [-9.691, 2.348, 13.09], [-12.302, 3.392, 13.09], [-14.913, 4.436, 13.09], [-0.753, 1.826, 13.09], [-3.364, 2.87, 13.09], [-5.975, 3.914, 13.09], [-8.586, 4.957, 13.09], [-11.198, 6.001, 13.09], [-13.809, 7.045, 13.09], [-2.26, 5.479, 13.09], [-4.871, 6.523, 13.09], [-7.482, 7.566, 13.09], [-9.34, 6.784, 11.105], [-11.951, 7.827, 11.105], [-14.562, 8.871, 11.105], [-15.666, 6.262, 11.105], [-3.013, 7.306, 11.105], [-5.624, 8.349, 11.105], [-8.235, 9.393, 11.105], [-8.938, 0.522, 11.105], [-11.549, 1.566, 11.105], [-14.16, 2.609, 11.105], [0.0, 0.0, 11.105], [-2.611, 1.044, 11.105], [-5.222, 2.087, 11.105], [-7.833, 3.131, 11.105], [-10.444, 4.175, 11.105], [-13.055, 5.218, 11.105], [-1.506, 3.653, 11.105], [-4.118, 4.696, 11.105], [-6.728, 5.74, 11.105], [-8.586, 4.957, 9.118], [-11.198, 6.001, 9.118], [-13.809, 7.045, 9.118], [-14.913, 4.436, 9.118], [-2.26, 5.479, 9.118], [-4.871, 6.523, 9.118], [-7.482, 7.566, 9.118], [-10.093, 8.61, 9.118], [-12.704, 9.654, 9.118], [-13.407, 0.783, 9.118], [-16.42, 8.088, 9.118], [-3.766, 9.132, 9.118], [-4.469, 0.261, 9.118], [-7.08, 1.305, 9.118], [-9.691, 2.348, 9.118], [-12.302, 3.392, 9.118], [-0.753, 1.826, 9.118], [-3.364, 2.87, 9.118], [-5.975, 3.914, 9.118], [-7.833, 3.131, 7.104], [-10.444, 4.175, 7.104], [-13.055, 5.218, 7.104], [-14.16, 2.609, 7.104], [-1.506, 3.653, 7.104], [-4.118, 4.696, 7.104], [-6.728, 5.74, 7.104], [-9.34, 6.784, 7.104], [-11.951, 7.827, 7.104], [-14.562, 8.871, 7.104], [-15.666, 6.262, 7.104], [-3.013, 7.306, 7.104], [-5.624, 8.349, 7.104], [-8.235, 9.393, 7.104], [-8.938, 0.522, 7.104], [-11.549, 1.566, 7.104], [0.0, 0.0, 7.104], [-2.611, 1.044, 7.104], [-5.222, 2.087, 7.104]]}}, {"contact_thickness": "6 planes", "contact_strains": [0.0116, -0.0101], "area_A2": 151.35, "weight": 0.5, "values": {"electron_barrier_eV": 0.099, "hole_barrier_eV": 1.336, "work_function_of_slab_underside_eV": 4.367, "vacuum_level_change_on_adding_sheet_eV": 0.749, "rigid_work_of_separation_J_per_m2": 5.141, "spacing_between_outer_planes_A": 1.675}, "largest_force_eV_per_A": 0.022, "structure_from_learned_potential": {"cell_A": [[-1.908, 9.915, 0.0], [-15.265, 0.0, 0.0], [0.0, 0.0, 30.863]], "symbols": ["Sn", "Se", "Se", "Sn", "Se", "Se", "Sn", "Se", "Se", "Sn", "Se", "Se", "Sn", "Se", "Se", "Sn", "Se", "Se", "Sn", "Se", "Se", "Sn", "Se", "Se", "Sn", "Se", "Se", "Sn", "Se", "Se", "Sn", "Se", "Se", "Sn", "Se", "Se", "Al", "Al", "Al", "Al", "Al", "Al", "Al", "Al", "Al", "Al", "Al", "Al", "Al", "Al", "Al", "Al", "Al", "Al", "Al", "Al", "Al", "Al", "Al", "Al", "Al", "Al", "Al", "Al", "Al", "Al", "Al", "Al", "Al", "Al", "Al", "Al", "Al", "Al", "Al", "Al", "Al", "Al", "Al", "Al", "Al", "Al", "Al", "Al", "Al", "Al", "Al", "Al", "Al", "Al", "Al", "Al", "Al", "Al", "Al", "Al", "Al", "Al", "Al", "Al", "Al", "Al", "Al", "Al", "Al", "Al", "Al", "Al", "Al", "Al", "Al", "Al", "Al", "Al", "Al", "Al", "Al", "Al", "Al", "Al", "Al", "Al", "Al", "Al", "Al", "Al", "Al", "Al", "Al", "Al", "Al", "Al", "Al", "Al", "Al", "Al", "Al", "Al", "Al", "Al", "Al", "Al", "Al", "Al", "Al", "Al", "Al", "Al", "Al", "Al"], "positions_A": [[-13.548, 0.053, 22.117], [-13.448, 2.322, 23.551], [-11.524, 1.147, 19.283], [-15.434, 3.463, 22.13], [-15.365, 5.595, 23.795], [-13.86, 4.435, 18.855], [-17.225, 6.744, 22.216], [-17.287, 8.917, 23.818], [-15.164, 7.841, 19.095], [-9.564, 0.037, 22.452], [-9.652, 2.336, 23.639], [-7.608, 1.052, 18.733], [-11.542, 3.501, 22.048], [-11.534, 5.573, 23.827], [-9.364, 4.508, 18.827], [-13.436, 6.616, 22.219], [-13.496, 8.899, 23.688], [-11.28, 7.568, 19.112], [-5.822, 0.004, 22.13], [-5.808, 2.262, 23.598], [-3.952, 0.968, 18.745], [-7.702, 3.425, 22.088], [-7.688, 5.535, 23.772], [-5.874, 4.253, 18.675], [-9.62, 6.665, 22.29], [-9.574, 8.885, 23.863], [-7.559, 7.687, 18.698], [-1.973, 0.074, 22.185], [-2.031, 2.302, 23.697], [-0.221, 1.281, 18.865], [-3.884, 3.366, 22.052], [-3.919, 5.561, 23.625], [-2.214, 4.624, 18.854], [-5.854, 6.667, 22.129], [-5.817, 8.869, 23.693], [-3.935, 7.815, 19.016], [-9.522, -0.022, 19.702], [-11.543, 1.495, 16.928], [-14.175, 2.569, 17.129], [0.041, -0.978, 18.299], [-2.12, 1.026, 17.163], [-5.147, 2.1, 16.948], [-7.844, 3.118, 17.251], [-10.524, 4.087, 16.837], [-12.992, 5.262, 16.83], [-15.673, 5.916, 17.63], [-1.516, 3.601, 16.794], [-4.045, 4.694, 17.06], [-6.694, 5.869, 16.956], [-9.398, 6.647, 17.274], [-11.954, 7.867, 16.848], [-14.568, 8.815, 16.892], [-3.078, 7.236, 16.786], [-5.649, 8.651, 17.283], [-8.464, 9.44, 17.01], [-10.093, 8.61, 15.052], [-12.704, 9.654, 15.052], [-13.407, 0.783, 15.052], [-16.42, 8.088, 15.052], [-3.766, 9.132, 15.052], [-4.469, 0.261, 15.052], [-7.08, 1.305, 15.052], [-9.691, 2.348, 15.052], [-12.302, 3.392, 15.052], [-14.913, 4.436, 15.052], [-0.753, 1.826, 15.052], [-3.364, 2.87, 15.052], [-5.975, 3.914, 15.052], [-8.586, 4.957, 15.052], [-11.198, 6.001, 15.052], [-13.809, 7.045, 15.052], [-2.26, 5.479, 15.052], [-4.871, 6.523, 15.052], [-7.482, 7.566, 15.052], [-9.34, 6.784, 13.062], [-11.951, 7.827, 13.062], [-14.562, 8.871, 13.062], [-15.666, 6.262, 13.062], [-3.013, 7.306, 13.062], [-5.624, 8.349, 13.062], [-8.235, 9.393, 13.062], [-8.938, 0.522, 13.062], [-11.549, 1.566, 13.062], [-14.16, 2.609, 13.062], [0.0, 0.0, 13.062], [-2.611, 1.044, 13.062], [-5.222, 2.087, 13.062], [-7.833, 3.131, 13.062], [-10.444, 4.175, 13.062], [-13.055, 5.218, 13.062], [-1.506, 3.653, 13.062], [-4.118, 4.696, 13.062], [-6.728, 5.74, 13.062], [-8.586, 4.957, 11.048], [-11.198, 6.001, 11.048], [-13.809, 7.045, 11.048], [-14.913, 4.436, 11.048], [-2.26, 5.479, 11.048], [-4.871, 6.523, 11.048], [-7.482, 7.566, 11.048], [-10.093, 8.61, 11.048], [-12.704, 9.654, 11.048], [-13.407, 0.783, 11.048], [-16.42, 8.088, 11.048], [-3.766, 9.132, 11.048], [-4.469, 0.261, 11.048], [-7.08, 1.305, 11.048], [-9.691, 2.348, 11.048], [-12.302, 3.392, 11.048], [-0.753, 1.826, 11.048], [-3.364, 2.87, 11.048], [-5.975, 3.914, 11.048], [-7.833, 3.131, 9.03], [-10.444, 4.175, 9.03], [-13.055, 5.218, 9.03], [-14.16, 2.609, 9.03], [-1.506, 3.653, 9.03], [-4.118, 4.696, 9.03], [-6.728, 5.74, 9.03], [-9.34, 6.784, 9.03], [-11.951, 7.827, 9.03], [-14.562, 8.871, 9.03], [-15.666, 6.262, 9.03], [-3.013, 7.306, 9.03], [-5.624, 8.349, 9.03], [-8.235, 9.393, 9.03], [-8.938, 0.522, 9.03], [-11.549, 1.566, 9.03], [0.0, 0.0, 9.03], [-2.611, 1.044, 9.03], [-5.222, 2.087, 9.03], [-7.08, 1.305, 7.0], [-9.691, 2.348, 7.0], [-12.302, 3.392, 7.0], [-13.407, 0.783, 7.0], [-0.753, 1.826, 7.0], [-3.364, 2.87, 7.0], [-5.975, 3.914, 7.0], [-8.586, 4.957, 7.0], [-11.198, 6.001, 7.0], [-13.809, 7.045, 7.0], [-14.913, 4.436, 7.0], [-2.26, 5.479, 7.0], [-4.871, 6.523, 7.0], [-7.482, 7.566, 7.0], [-10.093, 8.61, 7.0], [-12.704, 9.654, 7.0], [-16.42, 8.088, 7.0], [-3.766, 9.132, 7.0], [-4.469, 0.261, 7.0]]}, "structure_after_dft": {"cell_A": [[-1.908, 9.915, 0.0], [-15.265, 0.0, 0.0], [0.0, 0.0, 30.863]], "symbols": ["Sn", "Se", "Se", "Sn", "Se", "Se", "Sn", "Se", "Se", "Sn", "Se", "Se", "Sn", "Se", "Se", "Sn", "Se", "Se", "Sn", "Se", "Se", "Sn", "Se", "Se", "Sn", "Se", "Se", "Sn", "Se", "Se", "Sn", "Se", "Se", "Sn", "Se", "Se", "Al", "Al", "Al", "Al", "Al", "Al", "Al", "Al", "Al", "Al", "Al", "Al", "Al", "Al", "Al", "Al", "Al", "Al", "Al", "Al", "Al", "Al", "Al", "Al", "Al", "Al", "Al", "Al", "Al", "Al", "Al", "Al", "Al", "Al", "Al", "Al", "Al", "Al", "Al", "Al", "Al", "Al", "Al", "Al", "Al", "Al", "Al", "Al", "Al", "Al", "Al", "Al", "Al", "Al", "Al", "Al", "Al", "Al", "Al", "Al", "Al", "Al", "Al", "Al", "Al", "Al", "Al", "Al", "Al", "Al", "Al", "Al", "Al", "Al", "Al", "Al", "Al", "Al", "Al", "Al", "Al", "Al", "Al", "Al", "Al", "Al", "Al", "Al", "Al", "Al", "Al", "Al", "Al", "Al", "Al", "Al", "Al", "Al", "Al", "Al", "Al", "Al", "Al", "Al", "Al", "Al", "Al", "Al", "Al", "Al", "Al", "Al", "Al", "Al"], "positions_A": [[-13.61, 0.217, 22.002], [-13.459, 2.485, 23.455], [-11.559, 1.2, 19.288], [-15.482, 3.597, 22.053], [-15.376, 5.756, 23.682], [-13.998, 4.735, 18.824], [-17.282, 6.896, 22.142], [-17.302, 9.064, 23.755], [-15.642, 8.158, 18.815], [-9.582, 0.174, 22.354], [-9.687, 2.511, 23.472], [-7.631, 1.102, 18.731], [-11.605, 3.641, 21.852], [-11.567, 5.754, 23.586], [-9.364, 4.572, 18.83], [-13.52, 6.814, 22.031], [-13.537, 9.066, 23.579], [-11.296, 7.611, 19.127], [-5.827, 0.162, 22.018], [-5.814, 2.4, 23.527], [-4.068, 1.257, 18.839], [-7.67, 3.565, 21.962], [-7.68, 5.678, 23.655], [-5.903, 4.338, 18.675], [-9.574, 6.83, 22.135], [-9.585, 9.027, 23.767], [-7.551, 7.769, 18.682], [-1.974, 0.246, 22.111], [-2.037, 2.44, 23.678], [-0.375, 1.648, 18.695], [-3.867, 3.538, 22.018], [-3.921, 5.712, 23.638], [-2.333, 5.016, 18.71], [-5.797, 6.796, 22.039], [-5.828, 9.011, 23.592], [-3.926, 8.338, 18.765], [-9.556, 0.03, 19.617], [-11.539, 1.55, 16.925], [-14.094, 2.735, 17.1], [-0.024, -0.311, 17.276], [-2.519, 1.038, 17.035], [-5.212, 2.116, 16.939], [-7.884, 3.144, 17.241], [-10.532, 4.11, 16.844], [-12.955, 5.3, 16.82], [-15.638, 6.137, 17.332], [-1.49, 3.57, 16.932], [-4.126, 4.661, 16.974], [-6.744, 5.817, 16.936], [-9.401, 6.679, 17.282], [-11.939, 7.879, 16.846], [-14.473, 8.881, 16.88], [-3.036, 7.136, 16.92], [-5.677, 8.407, 17.041], [-8.436, 9.472, 17.043], [-10.093, 8.61, 15.058], [-12.704, 9.654, 15.058], [-13.407, 0.783, 15.058], [-16.42, 8.088, 15.058], [-3.766, 9.132, 15.058], [-4.469, 0.261, 15.058], [-7.08, 1.305, 15.058], [-9.691, 2.348, 15.058], [-12.302, 3.392, 15.058], [-14.913, 4.436, 15.058], [-0.753, 1.826, 15.058], [-3.364, 2.87, 15.058], [-5.975, 3.914, 15.058], [-8.586, 4.957, 15.058], [-11.198, 6.001, 15.058], [-13.809, 7.045, 15.058], [-2.26, 5.479, 15.058], [-4.871, 6.523, 15.058], [-7.482, 7.566, 15.058], [-9.34, 6.784, 13.082], [-11.951, 7.827, 13.082], [-14.562, 8.871, 13.082], [-15.666, 6.262, 13.082], [-3.013, 7.306, 13.082], [-5.624, 8.349, 13.082], [-8.235, 9.393, 13.082], [-8.938, 0.522, 13.082], [-11.549, 1.566, 13.082], [-14.16, 2.609, 13.082], [0.0, 0.0, 13.082], [-2.611, 1.044, 13.082], [-5.222, 2.087, 13.082], [-7.833, 3.131, 13.082], [-10.444, 4.175, 13.082], [-13.055, 5.218, 13.082], [-1.506, 3.653, 13.082], [-4.118, 4.696, 13.082], [-6.728, 5.74, 13.082], [-8.586, 4.957, 11.102], [-11.198, 6.001, 11.102], [-13.809, 7.045, 11.102], [-14.913, 4.436, 11.102], [-2.26, 5.479, 11.102], [-4.871, 6.523, 11.102], [-7.482, 7.566, 11.102], [-10.093, 8.61, 11.102], [-12.704, 9.654, 11.102], [-13.407, 0.783, 11.102], [-16.42, 8.088, 11.102], [-3.766, 9.132, 11.102], [-4.469, 0.261, 11.102], [-7.08, 1.305, 11.102], [-9.691, 2.348, 11.102], [-12.302, 3.392, 11.102], [-0.753, 1.826, 11.102], [-3.364, 2.87, 11.102], [-5.975, 3.914, 11.102], [-7.833, 3.131, 9.103], [-10.444, 4.175, 9.103], [-13.055, 5.218, 9.103], [-14.16, 2.609, 9.103], [-1.506, 3.653, 9.103], [-4.118, 4.696, 9.103], [-6.728, 5.74, 9.103], [-9.34, 6.784, 9.103], [-11.951, 7.827, 9.103], [-14.562, 8.871, 9.103], [-15.666, 6.262, 9.103], [-3.013, 7.306, 9.103], [-5.624, 8.349, 9.103], [-8.235, 9.393, 9.103], [-8.938, 0.522, 9.103], [-11.549, 1.566, 9.103], [0.0, 0.0, 9.103], [-2.611, 1.044, 9.103], [-5.222, 2.087, 9.103], [-7.08, 1.305, 7.092], [-9.691, 2.348, 7.092], [-12.302, 3.392, 7.092], [-13.407, 0.783, 7.092], [-0.753, 1.826, 7.092], [-3.364, 2.87, 7.092], [-5.975, 3.914, 7.092], [-8.586, 4.957, 7.092], [-11.198, 6.001, 7.092], [-13.809, 7.045, 7.092], [-14.913, 4.436, 7.092], [-2.26, 5.479, 7.092], [-4.871, 6.523, 7.092], [-7.482, 7.566, 7.092], [-10.093, 8.61, 7.092], [-12.704, 9.654, 7.092], [-16.42, 8.088, 7.092], [-3.766, 9.132, 7.092], [-4.469, 0.261, 7.092]]}}], "notes_on_the_results": {"notes": ["in the first cell, the contact's top atoms have rearranged, by up to 2.73 Å over the learned potential's relaxation and DFT's, while the slab's underside was held flat, so the barriers and the step in the vacuum level include any change that this makes in the contact", "in the first cell, the atoms of the sheet's lowest plane lie from 1.49 to 1.99 Å over the contact's top plane, and the barriers are means over places that differ by up to 0.35 eV", "in the second cell, the contact's top atoms have rearranged, by up to 2.57 Å over the learned potential's relaxation and DFT's, while the slab's underside was held flat, so the barriers and the step in the vacuum level include any change that this makes in the contact", "in the second cell, the atoms of the sheet's lowest plane lie from 1.52 to 2.13 Å over the contact's top plane, and the barriers are means over places that differ by up to 0.32 eV", "in the slab's own method the sheet's conduction edge lies at −0.12 eV from the Fermi level, so with 0.1 eV of smearing electrons enter that band and hold the Fermi level there; the electron barrier uses HSE06's edge with its spin–orbit shift, which lies at +0.19 eV from that one", "a bond in the sheet has changed by over 10%, so the barriers only say where the free sheet's edges would lie"]}, "run_times": ["starting structure from the learned potential PET-MAD, 2 runs (131 to 150 atoms): 229 to 238 s each on 16 vCPUs (AMD EPYC).", "r²SCAN+rVV10 relaxation in our DFT code, 2 runs (131 to 150 atoms): 1,646 to 3,879 s each on 60 vCPUs (AMD EPYC, Intel Xeon).", "r²SCAN+rVV10 single point in our DFT code, 2 runs (131 to 150 atoms): 133 to 178 s each on 60 vCPUs (AMD EPYC, Intel Xeon).", "r²SCAN+rVV10 single points on the whole and its two parts in our DFT code, 2 runs (131 to 150 atoms): 239 to 264 s each on 60 vCPUs (AMD EPYC, Intel Xeon)."]}